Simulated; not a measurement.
{"formula": "CuInSiS4", "space_group": "I-4", "property": "lattice thermal conductivity", "of": {"temperature_K": 600}, "method": {"name": "the phonons' Boltzmann equation with three-phonon, four-phonon and isotope scattering, and wave-like tunnelling between branches, on forces from r²SCAN", "program": "The DFT code, phono3py 4.13 and FourPhonon 1.3, with our own scripts for the force constants", "known_error": "In our test of r²SCAN near 300 K on 7 crystals with such strongly damped phonons, it was typically a factor of 1.4 from the measured value, and mostly too low."}, "notes": ["The crystal is taken as perfectly ordered, and any mixing of its elements on one kind of site, as in a solid solution, would usually lower the conductivity, and greatly if their masses differ widely.", "The conductivity is a mean over directions, for the perfect lattice as it is at 0 K, whether or not that survives to this temperature.", "The force constants were fitted to the forces in 206 randomly displaced supercells, with Born charges found by perturbation theory with r²SCAN.", "The strongest bonds set the cubic forces' share, which says little of a loosely held atom.", "The carriers' medians are weighted by the heat that each mode carries, and that of the free path needn't be the product of the other two. These medians follow whichever modes still carry the heat, so more scattering can raise them.", "Branches are counted from the lowest at each wavevector.", "The phonons' mesh has 1,694 wavevectors, and a listed mode's share of the heat is that of all its equivalent wavevectors together. The modes nearest Γ also stand for the longer waves that the mesh misses, so their shares, and those of the lowest frequencies, depend on the mesh. The four-phonon rates are sampled at random, so the lifetime and share of a mode that is scattered mostly that way can be far off.", "Tunnelling between branches is in the conductivity, and is left out of the shares of the heat and of the medians.", "Wavevectors q are in the reciprocal axes of the conventional cell.", "The remaining notes are on the crystal's structure and ground state.", "r²SCAN puts Cu's and Ag's filled d levels too high, so such a compound's gap is typically 0.6 to 1.1 eV too narrow, and can close."], "caution": "Some of these results are doubtful; see the notes after them.", "values": {"conductivity_W_per_m_K": 3.3, "conductivity_by_axis_W_per_m_K": {"a": 3.0, "b": 3.0, "c": 4.0}, "isotopically_pure_conductivity_W_per_m_K": 3.4, "conductivity_in_100_nm_grains_W_per_m_K": 1.9, "conductivity_by_axis_within_one_100_nm_grain_W_per_m_K": {"a": 1.7, "b": 1.7, "c": 2.3}, "frequency_below_which_heat_is_carried_in_100_nm_grains_cm-1": {"50%": 47, "90%": 68}, "percent_of_heat_by_the_lowest_three_branches_in_100_nm_grains": 96, "lattice_thermal_diffusivity_mm2_per_s": 1.8, "isochoric_heat_capacity_MJ_per_m3_K": 1.83, "heat_carriers": {"median_free_path_nm": 67, "median_speed_km_per_s": 2.5, "median_lifetime_ps": 23, "percent_of_heat_capacity_that_carries_half_the_heat": 0.49}, "frequency_below_which_heat_is_carried_cm-1": {"50%": 36, "90%": 63}, "percent_of_heat_by_frequency_cm-1": {"0 to 20": 16, "20 to 30": 19, "30 to 40": 20, "40 to 50": 16, "50 to 60": 17, "60 to 70": 7, "over 70": 5}, "percent_of_heat_by_branch": {"1": 38, "2": 33, "3": 27, "4": 0, "5": 0, "6": 1, "7 to 21": 1}, "modes_that_carry_the_most_heat": [{"branch": 3, "at": "q = (1/11, 0, 1/7)", "equivalent_wavevectors": 8, "frequency_cm-1": 36, "speed_km_per_s": 4.7, "lifetime_ps": 32, "percent_of_heat": 4.4}, {"branch": 2, "at": "q = (1/11, 0, 0)", "equivalent_wavevectors": 4, "frequency_cm-1": 17, "speed_km_per_s": 3.0, "lifetime_ps": 100, "percent_of_heat": 3.6}, {"branch": 3, "at": "q = (1/11, 0, 0)", "equivalent_wavevectors": 4, "frequency_cm-1": 23, "speed_km_per_s": 4.2, "lifetime_ps": 52, "percent_of_heat": 3.6}, {"branch": 3, "at": "q = (0, 0, 1/7)", "equivalent_wavevectors": 2, "frequency_cm-1": 21, "speed_km_per_s": 4.3, "lifetime_ps": 96, "percent_of_heat": 3.0}, {"branch": 1, "at": "q = (1/11, 0, 1/7)", "equivalent_wavevectors": 8, "frequency_cm-1": 14, "speed_km_per_s": 1.9, "lifetime_ps": 120, "percent_of_heat": 2.9}, {"branch": 2, "at": "q = (1/11, 0, 1/7)", "equivalent_wavevectors": 8, "frequency_cm-1": 22, "speed_km_per_s": 3.0, "lifetime_ps": 48, "percent_of_heat": 2.7}, {"branch": 1, "at": "q = (1/11, 0, 0)", "equivalent_wavevectors": 4, "frequency_cm-1": 13, "speed_km_per_s": 2.4, "lifetime_ps": 110, "percent_of_heat": 2.5}, {"branch": 1, "at": "q = (1/11, 1/11, 1/7)", "equivalent_wavevectors": 8, "frequency_cm-1": 19, "speed_km_per_s": 2.4, "lifetime_ps": 75, "percent_of_heat": 2.5}], "heat_capacity_weighted_anharmonic_linewidth_percent_of_frequency": 6.4, "cubic_forces_at_classical_thermal_displacements_percent_of_harmonic": 26, "four_phonon_percent_of_heat_carrying_phonons_scattering": 27, "tunnelling_percent_of_conductivity": 4}, "structure": {"cell": {"a": 5.597, "c": 9.74}, "sites": [["Cu", "2a", 0, 0, 0], ["In", "2b", 0, 0, 0.5], ["Si", "2c", 0, 0.5, 0.25], ["S", "8g", 0.2167, 0.2547, 0.1375]], "relaxed_in": "r²SCAN", "starting_structure": "a calculated one, made by putting other elements into a structure from the Materials Project or the Crystallography Open Database and relaxing it with the learned potential PET-OMat"}, "ground_state": {"method": "r²SCAN", "program": "dft", "energy_above_hull_meV_per_atom": 0, "magnetic_order": "none"}, "notes_on_the_results": {"notes": ["The conductivity would be 39% higher without four-phonon scattering, and unchanged in the relaxation-time approximation.", "Our own correction for the longest sound waves, which phono3py's mesh samples poorly, gives 13% of the conductivity.", "The grains' walls are taken to scatter every phonon. The conductivity in grains includes 0.15 W/(m K) of tunnelling, which was calculated again with the walls' scattering added to the modes' widths. The values by axis within one grain include tunnelling.", "Tunnelling isn't calculated again for the mean values without four-phonon scattering and with one isotope of each element, but is held at 0.15 W/(m K).", "By the fitted force constants, the lowest optical mode at Γ is 85 cm⁻¹, moving the atoms mostly perpendicular to c, with 41% of its kinetic energy on Cu, 40% on S and 18% on In; and the lowest mode of the waves that double the cell, at q = (1/2, 0, 1/2), is 51 cm⁻¹, with 46% of its kinetic energy on In, 28% on S and 19% on Cu. A mode can be low because its atoms are heavy, so these shares needn't show which atom is held most loosely.", "At 600 K its phonons are strongly damped. Heat then also shifts their frequencies, which is left out, and can change the value by a third or more.", "A separate calculation of its harmonic spectrum, by frozen waves, found no imaginary mode at its own wavevectors."]}, "run_times": {"this_property": ["Drawing of randomly displaced supercells: 2 s on 4 vCPUs (AMD EPYC).", "r²SCAN single point, 34 runs: from 7 s (21 atoms, 32 k-points) to 16 s (35 atoms, 24 k-points) on 16 vCPUs (AMD EPYC), summing to 5.4 min.", "r²SCAN single point, 176 runs: from 10 s (21 atoms, 12 k-points) to 27 s (35 atoms, 9 k-points) on 4 vCPUs (AMD EPYC), summing to 52 min.", "r²SCAN DFPT permittivity and Born charges with their ground state (7 atoms, 5×5×5 k-mesh, further k-points of its own for the field's response): 12 s on 16 vCPUs (AMD EPYC).", "phono3py and FourPhonon, phonon Boltzmann transport with three-phonon scattering and randomly sampled four-phonon processes, after a fit of force constants to given forces (7 atoms, 1,694 three-phonon q-points): 4.6 min on 16 vCPUs (AMD EPYC).", "Together these used 6.2 vCPU-hours."]}}